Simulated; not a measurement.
{"formula": "La5RhSi2", "space_group": "Pnma", "property": "electric field gradients and quadrupole couplings", "method": {"name": "r²SCAN", "program": "dft", "known_error": "In our tests on 74 crystals, 83 quadrupole couplings of various elements lay typically 10% from the measured ones, and within 25% four times in five, though small ones can be far off."}, "notes": ["The gradients are for atoms at rest. Vzz is the tensor's principal value of largest size. A coupling is the size of eQVzz/h, for the isotope's tabulated quadrupole moment Q (Stone, IAEA, INDC(NDS)-0833, 2021). A site's number counts its element's sites in the structure's order."], "caution": "Some of these results are doubtful; see the notes after them.", "values": {"sites": {"La1": {"Vzz_1e21_V_per_m2": 21.4, "asymmetry": 0.32, "Vzz_axis": "towards a neighbouring Rh", "isotope": "139La", "quadrupole_coupling_size_MHz": 107, "highest_NQR_line_MHz": 22.6}, "La2": {"Vzz_1e21_V_per_m2": 10.8, "asymmetry": 0.19, "Vzz_axis": "towards a neighbouring Rh", "isotope": "139La", "quadrupole_coupling_size_MHz": 53.8, "highest_NQR_line_MHz": 11.5}, "La3": {"Vzz_1e21_V_per_m2": 13.3, "asymmetry": 0.6, "Vzz_axis": "at 14° to its shortest bond (to Rh)", "isotope": "139La", "quadrupole_coupling_size_MHz": 66.1, "highest_NQR_line_MHz": 13.6}, "La4": {"Vzz_1e21_V_per_m2": 11.3, "asymmetry": 0.53, "Vzz_axis": "towards a neighbouring Rh", "isotope": "139La", "quadrupole_coupling_size_MHz": 56.1, "highest_NQR_line_MHz": 11.7}, "Rh": {"Vzz_1e21_V_per_m2": 15.2, "asymmetry": 0.52}, "Si": {"Vzz_1e21_V_per_m2": 1.36, "asymmetry": 1.0}}}, "structure": {"cell": {"a": 12.662, "b": 8.954, "c": 8.142}, "sites": [["La", "4c", 0.0006, 0.25, 0.0371], ["La", "4c", 0.2162, 0.25, 0.3247], ["La", "4c", 0.2917, 0.25, 0.8417], ["La", "8d", 0.0721, 0.0279, 0.6794], ["Rh", "4c", 0.4825, 0.25, 0.0693], ["Si", "8d", 0.1717, 0.5045, 0.0525]], "relaxed_in": "r²SCAN", "starting_structure": "a guess, made by putting other elements into another crystal's structure, and relaxing or resizing it with learned potentials"}, "ground_state": {"method": "r²SCAN", "program": "dft", "energy_above_hull_meV_per_atom": 0, "magnetic_order": "none"}, "notes_on_the_results": {"notes": ["At Rh and Si, a coarser mesh of k-points may change the gradient by up to a quarter, or by 0.04 × 10²¹ V/m² where it is small.", "Where the asymmetry is near 1, Vzz's sign and axis say little.", "The remaining notes are on the crystal's structure and ground state.", "The crystal's relaxation moved far from the starting structure."]}, "run_times": {"this_property": ["r²SCAN single point with electric field gradients, 2 runs (32 atoms): 31 s (72 k-points) and 69 s (120 k-points) on 16 vCPUs (Intel Xeon)."]}}